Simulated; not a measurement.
{"formula": "YS", "space_group": "Fm-3m", "property": "the elastic constants, and the bulk, shear and Young's moduli", "method": {"name": "small strains, starting from the crystal as relaxed in PBE", "program": "our DFT code", "run_in": "PBE", "as_run": ["Our DFT code strained the relaxed crystal, in PBE."], "in_general": "The cell is strained slightly along each independent direction, its atoms are relaxed, and the elastic constants are read from the stresses, in the ground state's own method and magnetic order. The moduli are Hill's means for a dense polycrystal at 0 K. They say how a perfect crystal gives at first, and nothing of when it yields or breaks. Our DFT code, VASP or ABINIT gives the forces and stresses, and our own scripts fit the constants to them. Outside our DFT code they also relax the atoms, and they correct VASP's stress for its cutoff."}, "notes": ["Our DFT code strained the relaxed crystal, in PBE."], "caution": "Some of these results are doubtful; see the notes after them.", "structure": {"cell": {"a": 5.529}, "sites": [["Y", "4a", 0, 0, 0], ["S", "4b", 0.5, 0.5, 0.5]], "relaxed_in": "PBE", "starting_structure": "a measured one from the Crystallography Open Database"}, "values": {"bulk_modulus_in_GPa": 95, "shear_modulus_in_GPa": 43, "Young's_modulus_in_GPa": 113}, "notes_on_the_results": {"notes": ["Elastic constants in GPa (atoms relaxed under strains of about 2%): C₁₁ = 229, C₁₂ = 27.5, C₄₄ = 22.6.", "A polycrystal, by Hill's mean: bulk modulus 94.6 GPa, shear modulus 43.4 GPa, Young's modulus 113 GPa, Poisson's ratio 0.30. The crystal is so anisotropic that the mean is only a rough guide, since Reuss's and Voigt's bounds put the shear modulus between 32.8 and 53.9 GPa."]}, "run_times": {"this_calculation": ["Our DFT code, PBE relaxation in a fixed cell for the elastic constants, 2 runs (2 atoms, 21×21×21 k-mesh, 1 step): 3 to 4 s each on 16 vCPUs (Intel Xeon)."]}}